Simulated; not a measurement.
{"formula": "Cs2NpSnTe4", "space_group": "P2/m", "property": "relaxed structure and formation energy", "method": {"name": "r²SCAN+rVV10", "program": "dft", "known_error": "On compounds of Pa to Cm in our tests, with or without rVV10, it missed over 50 measured formation enthalpies by 0.07 to 0.08 eV per atom and 147 volumes by 2.2% on average. Its competing phases and elements may have used any of our builds."}, "notes": ["A learned potential took the relaxation's first steps, and DFT finished it. No distortion of lower symmetry was looked for, except any that an order of spins or orbitals brings, so the crystal may be unstable against one.", "The values with spin–orbit coupling rest on a further run, with no atom moved and the spins started along c. All the others leave it out. With Pa to Cm we haven't tested the coupling's effect on the formation energy against measurement, and it can differ much between functionals and between programs.", "In our tests the cohesive energies of Th to Cm missed by up to 1 eV per atom.", "A label such as Cs1 counts that element's sites, in the structure's order.", "The formation energy is relative to bcc Cs, α-Np, grey Sn and trigonal Te.", "Our list of phases has no other structure of this formula, so none was compared.", "A partly filled 5f shell has several states in r²SCAN, and a calculation can end in one that is up to 0.1 eV per atom above the lowest, with another gap and another ranking of the magnetic orders.", "The moments on neptunium are the spins alone, without the orbital moment, which opposes the spin and is usually as large or larger. The real moments on neptunium, and their order, may be quite different, or they may vanish.", "Neptunium has no stable isotope, so this crystal is radioactive.", "Its gap is called direct or indirect in the zone of the magnetic cell, which is twice as large as the crystal's primitive cell and folds its bands.", "r²SCAN+rVV10 can choose the wrong magnetic order, or give one to a crystal that really has none."], "caution": "Some of these results are doubtful; see the notes after them.", "structure": {"cell": {"a": 8.035, "b": 4.588, "c": 9.091, "beta": 106.37}, "sites": [["Cs", "1a", 0, 0, 0], ["Cs", "1e", 0.5, 0.5, 0], ["Np", "1f", 0, 0.5, 0.5], ["Sn", "1g", 0.5, 0, 0.5], ["Te", "2m", 0.2227, 0, 0.6887], ["Te", "2n", 0.258, 0.5, 0.3115]], "relaxed_in": "r²SCAN+rVV10", "before_relaxation": {"source": "a calculated one from the Alexandria database", "space_group": "P2/m", "cell": {"a": 8.155, "b": 4.656, "c": 9.145, "beta": 106.58}, "sites": [["Cs", "1a", 0, 0, 0], ["Cs", "1e", 0.5, 0.5, 0], ["Np", "1f", 0, 0.5, 0.5], ["Sn", "1g", 0.5, 0, 0.5], ["Te", "2m", 0.2187, 0, 0.6856], ["Te", "2n", 0.2559, 0.5, 0.3131]]}}, "values": {"formation_energy_eV_per_atom": -1.041, "energy_above_hull_meV_per_atom": 54, "cohesive_energy_eV_per_atom": 3.53, "band_gap_eV": 0.27, "gap_is_direct": false, "least_direct_gap_eV": 0.48, "density_g_per_cm3": 5.85, "volume_Å3_per_atom": 40.2, "magnetic_order": "antiferromagnetic", "kind_of_order_is_decided_in_this_method": true, "net_moment_μB_per_formula_unit": 0.0, "formation_energy_with_spin_orbit_eV_per_atom": -1.03, "band_gap_with_spin_orbit_eV": 0.25, "dimensions_of_bonding": 3, "is_polar": false, "nearest_neighbours_Å": {"Np–Te": 3.04, "Sn–Te": 3.17, "Cs–Te": 3.75}, "neighbours": {"Cs1": "6 Te (2 at 3.75 and 4 at 3.78 Å)", "Cs2": "6 Te (4 at 3.83 and 2 at 3.86 Å) [CsTe₆ octahedron, angles 74 to 106°]", "Np": "6 Te (2 at 3.04 and 4 at 3.11 Å) [NpTe₆ octahedron, angles 85 to 95°]", "Sn": "6 Te (2 at 3.17 and 4 at 3.18 Å) [SnTe₆ octahedron, angles 83 to 97°]", "Te1": "2 Np at 3.11 Å, 1 Sn at 3.17 Å and 3 Cs (1 at 3.75 and 2 at 3.83 Å)", "Te2": "1 Np at 3.04 Å, 2 Sn at 3.18 Å and 3 Cs (2 at 3.78 and 1 at 3.86 Å)"}, "lowest_mixture_of_other_formulas": [{"formula": "Cs3SnTe3", "space_group": "C2/c", "share_of_atoms": 0.438, "formation_energy_eV_per_atom": -1.072, "structure_is_from": "the Materials Project"}, {"formula": "CsNpTe2", "space_group": "P6_3/mmc", "share_of_atoms": 0.25, "formation_energy_eV_per_atom": -1.447, "structure_is_from": "Alexandria"}, {"formula": "NpTe2", "space_group": "P4/nmm", "share_of_atoms": 0.188, "formation_energy_eV_per_atom": -1.217, "structure_is_from": "the Materials Project"}, {"formula": "SnTe", "space_group": "Fm-3m", "share_of_atoms": 0.125, "formation_energy_eV_per_atom": -0.283, "structure_is_from": "the Materials Project"}], "energy_above_that_mixture_meV_per_atom": 54}, "notes_on_the_results": {"notes": ["The hull is built from a list of measured and predicted phases of these elements, in the same method. Most of those were relaxed by a learned potential and then loosely by DFT, which in a few left the potential's cell as it was. Where a further search of such a phase's structure and magnetic order ended lower and lowers the hull, that result counts.", "Through its 6 Te, Np shares edges with 2 Np and 4 Sn. Through its 6 Te, Sn shares edges with 4 Np and 2 Sn. That count leaves out Cs.", "Spin–orbit coupling changes the gap by at most a third, and on average narrows the direct gaps by under a third of the least one, so the bands are taken not to be inverted by it.", "In r²SCAN+rVV10, a gap as narrow as this crystal's is often half the real one, or less."]}, "run_times": {"relaxation_and_ground_state": ["The learned potential PET-OMat, first guess at the structure, which DFT may not use (8 atoms): 7 s on 4 vCPUs (AMD EPYC).", "r²SCAN+rVV10 single point, 7 runs (8 atoms, spin-polarised): from 94 s (36 k-points, light settings) to 2.8 min (54 k-points, light settings) on 4 vCPUs (Intel Xeon), summing to 14 min.", "r²SCAN+rVV10 single point, 8 runs (spin-polarised): from 30 s (16 atoms, 18 k-points, light settings) to 89 s (8 atoms, 128 k-points) on 16 vCPUs, summing to 7.5 min.", "r²SCAN+rVV10 relaxation, 3 runs (spin-polarised): from 1.7 min (8 atoms, 60 k-points, 6 steps) to 5.1 min (16 atoms, 60 k-points, 4 steps) on 16 vCPUs (Intel Xeon), summing to 9.0 min.", "r²SCAN+rVV10 single point with band energies, 4 runs (16 atoms, spin-polarised): from 2.5 min (24 k-points, bands at 14 k-points) to 3.9 min (60 k-points, bands at 87 k-points) on 16 vCPUs (Intel Xeon), summing to 13 min.", "r²SCAN+rVV10+SOC single point with band energies, 2 runs (16 atoms, 24 k-points): 9.8 min (bands at 14 k-points) and 81 min (with a search for the band edges over many further k-points) on 16 vCPUs (Intel Xeon).", "Together these used 33 vCPU-hours."]}}